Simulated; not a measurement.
{"material": "amorphous Si₀.₉Al₀.₁O₀.₄₃N₁.₀₁ on GaN", "family": "amorphous insulators on GaN and silicon carbide", "design": {"channel": "GaN", "host": "Si", "guest": "Al", "share": 0.1, "nitrogen": 0.7}, "what": "one periodic stack of amorphous Si₀.₉Al₀.₁O₀.₄₃N₁.₀₁ and GaN(0001), with two interfaces", "formula": "Al6Ga120H18N182O27Si51", "method": "Quenched from the melt with the learned potential PET-MAD, and partly relaxed in r²SCAN with the channel's inner planes held. The barriers use this stack's line-up, HSE06 edges for the channel, and dielectric-dependent PBE0 edges for the vibrating glass. The channel is two mirrored halves, whose backs are capped with hydrogen and face each other across a gap.", "check_against_measurements": {"summary": "Barriers for holes were compared with 18 photoemission values from three groups, mostly of simple oxides on GaN. A change of insulator within one group's values was 0.63 eV off, against 1.03 eV for predicting no change, but among the metal oxides alone it was hardly better than predicting no change. Barriers for electrons failed the same check (1.6 eV off, no better than no change), and oxynitrides, the interface's own dipole and the other properties are unchecked.", "properties": {"barrier for holes": {"bar": "missed, with an error in a change of 0.63 eV, where 0.5 was allowed and predicting no change gives 1.03", "least_change_taken_as_resolved": "0.65 eV"}}, "failed": {"barrier for electrons": "an error in a change of 1.63 eV, against a bar of 0.50 and 1.60 for predicting no change"}}, "known_limit": "Against 12 measured cases on GaN and SiC, ten of this method's conduction edges were within about 0.8 eV, as often high as low. MgO's was about 3 eV too low, and that of an oxide of Al and Ti 1.5 eV too high. So a change in the barrier for electrons between insulators was no better than predicting none.", "caveats": ["By our own rule, a cell is partly crystallised if its cations' strongest Bragg peak is over half a perfect crystal's. Glassy ones have 0.15 to 0.4 of it, and some lie between.", "The hybrid's gaps of these glasses can miss those of real films by about 2 eV either way. Silica's is 9.9 eV against a measured 8.9 (Afanas'ev and Stesmans, 2000), and MgO's barriers on GaN are 2.3 eV for holes and 0.1 for electrons, against a measured 1.2 and 2.8 (Supardan and colleagues, 2019)."], "against_photoemission": "This very pair wasn't compared. In the check's Si₃N₄ on GaN, the barrier for holes is 0.53 eV above one group's measured value. Nitrogen moves the valence edge, and this design may miss by another amount.", "quench_ps": 13.8, "partly_crystallised": false, "strongest_bragg_peak_of_the_cations": 0.21, "barriers_ev": {"electrons": 2.394, "holes": -0.017}, "r2scan_gap_at_one_k_point_ev": 0.93, "largest_force_left_ev_angstrom": 0.14, "structure_from_learned_potential": {"lattice_angstrom": [[9.567, 5.524, 0.0], [-9.567, 5.524, 0.0], [0.0, 0.0, 46.383]], "sites_fractional": [["Ga", 0.0061, 0.5071, 0.5985], ["Ga", 0.1627, 0.8245, 0.6034], ["Ga", 0.9961, 0.999, 0.6052], ["Ga", 0.1644, 0.3309, 0.6054], ["Ga", 0.3369, 0.6604, 0.6103], ["Ga", 0.3315, 0.1606, 0.601], ["Ga", 0.4978, 0.4928, 0.6063], ["Ga", 0.6673, 0.8384, 0.6062], ["Ga", 0.5022, 0.9995, 0.6065], ["Ga", 0.6673, 0.3325, 0.6039], ["Ga", 0.8323, 0.6704, 0.6059], ["Ga", 0.8324, 0.1747, 0.6056], ["N", 0.1779, 0.6654, 0.5898], ["N", 0.3326, 0.994, 0.5917], ["N", 0.1656, 0.1635, 0.5917], ["N", 0.3328, 0.4963, 0.592], ["N", 0.497, 0.8298, 0.5928], ["N", 0.4983, 0.3282, 0.5903], ["N", 0.6629, 0.6655, 0.5925], ["N", 0.8355, 0.0072, 0.5911], ["N", 0.6638, 0.1654, 0.5901], ["N", 0.8367, 0.5052, 0.5909], ["N", 0.0006, 0.8359, 0.5906], ["N", 0.0007, 0.3357, 0.5909], ["Ga", 0.1704, 0.6674, 0.548], ["Ga", 0.3343, 0.9986, 0.5487], ["Ga", 0.1656, 0.1661, 0.5486], ["Ga", 0.3337, 0.5008, 0.5499], ["Ga", 0.499, 0.832, 0.5502], ["Ga", 0.5004, 0.3339, 0.5483], ["Ga", 0.6659, 0.6668, 0.5498], ["Ga", 0.8333, 0.0007, 0.5491], ["Ga", 0.6661, 0.1659, 0.5487], ["Ga", 0.8328, 0.5011, 0.5483], ["Ga", 0.9998, 0.8339, 0.5488], ["Ga", 0.9998, 0.3319, 0.5483], ["N", 0.0, 0.5, 0.5351], ["N", 0.1667, 0.8333, 0.5351], ["N", 0.0, 0.0, 0.5351], ["N", 0.1667, 0.3333, 0.5351], ["N", 0.3333, 0.6667, 0.5351], ["N", 0.3333, 0.1667, 0.5351], ["N", 0.5, 0.5, 0.5351], ["N", 0.6667, 0.8333, 0.5351], ["N", 0.5, 0.0, 0.5351], ["N", 0.6667, 0.3333, 0.5351], ["N", 0.8333, 0.6667, 0.5351], ["N", 0.8333, 0.1667, 0.5351], ["Ga", 0.0, 0.5, 0.4929], ["Ga", 0.1667, 0.8333, 0.4929], ["Ga", 0.0, 0.0, 0.4929], ["Ga", 0.1667, 0.3333, 0.4929], ["Ga", 0.3333, 0.6667, 0.4929], ["Ga", 0.3333, 0.1667, 0.4929], ["Ga", 0.5, 0.5, 0.4929], ["Ga", 0.6667, 0.8333, 0.4929], ["Ga", 0.5, 0.0, 0.4929], ["Ga", 0.6667, 0.3333, 0.4929], ["Ga", 0.8333, 0.6667, 0.4929], ["Ga", 0.8333, 0.1667, 0.4929], ["N", 0.1667, 0.6667, 0.4791], ["N", 0.3333, 1.0, 0.4791], ["N", 0.1667, 0.1667, 0.4791], ["N", 0.3333, 0.5, 0.4791], ["N", 0.5, 0.8333, 0.4791], ["N", 0.5, 0.3333, 0.4791], ["N", 0.6667, 0.6667, 0.4791], ["N", 0.8333, 1.0, 0.4791], ["N", 0.6667, 0.1667, 0.4791], ["N", 0.8333, 0.5, 0.4791], ["N", 0.0, 0.8333, 0.4791], ["N", 1.0, 0.3333, 0.4791], ["Ga", 0.1667, 0.6667, 0.4369], ["Ga", 0.3333, 1.0, 0.4369], ["Ga", 0.1667, 0.1667, 0.4369], ["Ga", 0.3333, 0.5, 0.4369], ["Ga", 0.5, 0.8333, 0.4369], ["Ga", 0.5, 0.3333, 0.4369], ["Ga", 0.6667, 0.6667, 0.4369], ["Ga", 0.8333, 1.0, 0.4369], ["Ga", 0.6667, 0.1667, 0.4369], ["Ga", 0.8333, 0.5, 0.4369], ["Ga", 0.0, 0.8333, 0.4369], ["Ga", 1.0, 0.3333, 0.4369], ["N", 0.0, 0.5, 0.4231], ["N", 0.1667, 0.8333, 0.4231], ["N", 0.0, 0.0, 0.4231], ["N", 0.1667, 0.3333, 0.4231], ["N", 0.3333, 0.6667, 0.4231], ["N", 0.3333, 0.1667, 0.4231], ["N", 0.5, 0.5, 0.4231], ["N", 0.6667, 0.8333, 0.4231], ["N", 0.5, 0.0, 0.4231], ["N", 0.6667, 0.3333, 0.4231], ["N", 0.8333, 0.6667, 0.4231], ["N", 0.8333, 0.1667, 0.4231], ["Ga", 0.0, 0.5, 0.3809], ["Ga", 0.1667, 0.8333, 0.3809], ["Ga", 0.0, 0.0, 0.3809], ["Ga", 0.1667, 0.3333, 0.3809], ["Ga", 0.3333, 0.6667, 0.3809], ["Ga", 0.3333, 0.1667, 0.3809], ["Ga", 0.5, 0.5, 0.3809], ["Ga", 0.6667, 0.8333, 0.3809], ["Ga", 0.5, 0.0, 0.3809], ["Ga", 0.6667, 0.3333, 0.3809], ["Ga", 0.8333, 0.6667, 0.3809], ["Ga", 0.8333, 0.1667, 0.3809], ["N", 0.1667, 0.6667, 0.3671], ["N", 0.3333, 1.0, 0.3671], ["N", 0.1667, 0.1667, 0.3671], ["N", 0.3333, 0.5, 0.3671], ["N", 0.5, 0.8333, 0.3671], ["N", 0.5, 0.3333, 0.3671], ["N", 0.6667, 0.6667, 0.3671], ["N", 0.8333, 1.0, 0.3671], ["N", 0.6667, 0.1667, 0.3671], ["N", 0.8333, 0.5, 0.3671], ["N", 0.0, 0.8333, 0.3671], ["N", 1.0, 0.3333, 0.3671], ["H", 0.3333, 1.0, 0.3451], ["H", 0.1667, 0.1667, 0.3451], ["H", 0.3333, 0.5, 0.3451], ["H", 0.5, 0.8333, 0.3451], ["H", 0.6667, 0.6667, 0.3451], ["H", 0.6667, 0.1667, 0.3451], ["H", 0.8333, 0.5, 0.3451], ["H", 0.0, 0.8333, 0.3451], ["H", 1.0, 0.3333, 0.3451], ["Ga", 0.0053, 0.5034, 0.0024], ["Ga", 0.1746, 0.8458, 0.9995], ["Ga", 0.9955, 0.9976, 0.9951], ["Ga", 0.1713, 0.3315, 0.9967], ["Ga", 0.3345, 0.6671, 0.9976], ["Ga", 0.341, 0.1712, 0.9973], ["Ga", 0.5025, 0.5015, 0.0023], ["Ga", 0.6729, 0.8324, 0.0061], ["Ga", 0.5086, 0.0046, 0.0017], ["Ga", 0.667, 0.3366, 0.9996], ["Ga", 0.8416, 0.6675, 0.0042], ["Ga", 0.8343, 0.1697, 0.0015], ["N", 0.1721, 0.6749, 0.0126], ["N", 0.3416, 0.0071, 0.0136], ["N", 0.1671, 0.1623, 0.0099], ["N", 0.3318, 0.4994, 0.0127], ["N", 0.5005, 0.8304, 0.0149], ["N", 0.4995, 0.3327, 0.0144], ["N", 0.6721, 0.6635, 0.0168], ["N", 0.8402, 0.0054, 0.0142], ["N", 0.6714, 0.1744, 0.015], ["N", 0.836, 0.4988, 0.0154], ["N", 0.0043, 0.8402, 0.0137], ["N", 0.008, 0.3348, 0.0138], ["Ga", 0.1683, 0.6687, 0.0555], ["Ga", 0.3345, 0.0016, 0.0557], ["Ga", 0.1667, 0.1658, 0.0541], ["Ga", 0.3321, 0.4998, 0.0553], ["Ga", 0.4985, 0.8324, 0.0565], ["Ga", 0.4998, 0.3322, 0.0561], ["Ga", 0.6669, 0.6652, 0.0579], ["Ga", 0.8362, 0.0019, 0.0564], ["Ga", 0.6673, 0.1681, 0.0565], ["Ga", 0.8329, 0.4988, 0.0569], ["Ga", 0.0012, 0.8356, 0.056], ["Ga", 0.0017, 0.3333, 0.0559], ["N", 0.0, 0.5, 0.0698], ["N", 0.1667, 0.8333, 0.0698], ["N", 0.0, 0.0, 0.0698], ["N", 0.1667, 0.3333, 0.0698], ["N", 0.3333, 0.6667, 0.0698], ["N", 0.3333, 0.1667, 0.0698], ["N", 0.5, 0.5, 0.0698], ["N", 0.6667, 0.8333, 0.0698], ["N", 0.5, 0.0, 0.0698], ["N", 0.6667, 0.3333, 0.0698], ["N", 0.8333, 0.6667, 0.0698], ["N", 0.8333, 0.1667, 0.0698], ["Ga", 0.0, 0.5, 0.112], ["Ga", 0.1667, 0.8333, 0.112], ["Ga", 0.0, 0.0, 0.112], ["Ga", 0.1667, 0.3333, 0.112], ["Ga", 0.3333, 0.6667, 0.112], ["Ga", 0.3333, 0.1667, 0.112], ["Ga", 0.5, 0.5, 0.112], ["Ga", 0.6667, 0.8333, 0.112], ["Ga", 0.5, 0.0, 0.112], ["Ga", 0.6667, 0.3333, 0.112], ["Ga", 0.8333, 0.6667, 0.112], ["Ga", 0.8333, 0.1667, 0.112], ["N", 0.1667, 0.6667, 0.1258], ["N", 0.3333, 1.0, 0.1258], ["N", 0.1667, 0.1667, 0.1258], ["N", 0.3333, 0.5, 0.1258], ["N", 0.5, 0.8333, 0.1258], ["N", 0.5, 0.3333, 0.1258], ["N", 0.6667, 0.6667, 0.1258], ["N", 0.8333, 1.0, 0.1258], ["N", 0.6667, 0.1667, 0.1258], ["N", 0.8333, 0.5, 0.1258], ["N", 0.0, 0.8333, 0.1258], ["N", 1.0, 0.3333, 0.1258], ["Ga", 0.1667, 0.6667, 0.168], ["Ga", 0.3333, 1.0, 0.168], ["Ga", 0.1667, 0.1667, 0.168], ["Ga", 0.3333, 0.5, 0.168], ["Ga", 0.5, 0.8333, 0.168], ["Ga", 0.5, 0.3333, 0.168], ["Ga", 0.6667, 0.6667, 0.168], ["Ga", 0.8333, 1.0, 0.168], ["Ga", 0.6667, 0.1667, 0.168], ["Ga", 0.8333, 0.5, 0.168], ["Ga", 0.0, 0.8333, 0.168], ["Ga", 1.0, 0.3333, 0.168], ["N", 0.0, 0.5, 0.1818], ["N", 0.1667, 0.8333, 0.1818], ["N", 0.0, 0.0, 0.1818], ["N", 0.1667, 0.3333, 0.1818], ["N", 0.3333, 0.6667, 0.1818], ["N", 0.3333, 0.1667, 0.1818], ["N", 0.5, 0.5, 0.1818], ["N", 0.6667, 0.8333, 0.1818], ["N", 0.5, 0.0, 0.1818], ["N", 0.6667, 0.3333, 0.1818], ["N", 0.8333, 0.6667, 0.1818], ["N", 0.8333, 0.1667, 0.1818], ["Ga", 0.0, 0.5, 0.224], ["Ga", 0.1667, 0.8333, 0.224], ["Ga", 0.0, 0.0, 0.224], ["Ga", 0.1667, 0.3333, 0.224], ["Ga", 0.3333, 0.6667, 0.224], ["Ga", 0.3333, 0.1667, 0.224], ["Ga", 0.5, 0.5, 0.224], ["Ga", 0.6667, 0.8333, 0.224], ["Ga", 0.5, 0.0, 0.224], ["Ga", 0.6667, 0.3333, 0.224], ["Ga", 0.8333, 0.6667, 0.224], ["Ga", 0.8333, 0.1667, 0.224], ["N", 0.1667, 0.6667, 0.2378], ["N", 0.3333, 1.0, 0.2378], ["N", 0.1667, 0.1667, 0.2378], ["N", 0.3333, 0.5, 0.2378], ["N", 0.5, 0.8333, 0.2378], ["N", 0.5, 0.3333, 0.2378], ["N", 0.6667, 0.6667, 0.2378], ["N", 0.8333, 1.0, 0.2378], ["N", 0.6667, 0.1667, 0.2378], ["N", 0.8333, 0.5, 0.2378], ["N", 0.0, 0.8333, 0.2378], ["N", 1.0, 0.3333, 0.2378], ["H", 0.3333, 1.0, 0.2598], ["H", 0.1667, 0.1667, 0.2598], ["H", 0.3333, 0.5, 0.2598], ["H", 0.5, 0.8333, 0.2598], ["H", 0.6667, 0.6667, 0.2598], ["H", 0.6667, 0.1667, 0.2598], ["H", 0.8333, 0.5, 0.2598], ["H", 0.0, 0.8333, 0.2598], ["H", 1.0, 0.3333, 0.2598], ["N", 0.5235, 0.4472, 0.9087], ["O", 0.701, 0.0253, 0.6939], ["O", 0.476, 0.8955, 0.8159], ["N", 0.7994, 0.7946, 0.695], ["O", 0.8406, 0.4213, 0.7616], ["N", 0.7056, 0.8896, 0.6462], ["Si", 0.5981, 0.6901, 0.8364], ["Al", 0.4052, 0.1286, 0.7575], ["Si", 0.9392, 0.347, 0.7596], ["O", 0.0299, 0.3734, 0.9142], ["N", 0.7285, 0.5186, 0.8651], ["O", 0.5092, 0.1436, 0.8242], ["N", 0.229, 0.0113, 0.7364], ["Si", 0.6014, 0.1665, 0.8869], ["N", 0.7548, 0.289, 0.8702], ["Si", 0.0398, 0.5293, 0.9067], ["N", 0.3376, 0.6219, 0.6518], ["Si", 0.7856, 0.8925, 0.9366], ["N", 0.8763, 0.5004, 0.914], ["Al", 0.536, 0.8378, 0.9528], ["O", 0.5589, 0.2388, 0.739], ["N", 0.6766, 0.801, 0.9662], ["Si", 0.3268, 0.3566, 0.7727], ["N", 0.3402, 0.901, 0.6929], ["N", 0.1323, 0.3205, 0.9553], ["Si", 0.0543, 0.1802, 0.6669], ["N", 0.2369, 0.4099, 0.797], ["O", 0.5026, 0.2372, 0.8872], ["Si", 0.2915, 0.0377, 0.9393], ["N", 0.7152, 0.7262, 0.9183], ["Si", 0.6183, 0.2968, 0.7082], ["O", 0.2913, 0.4914, 0.9117], ["N", 0.6434, 0.458, 0.6952], ["O", 0.9963, 0.5172, 0.871], ["Si", 0.5598, 0.0371, 0.8345], ["N", 0.1864, 0.5653, 0.8277], ["Si", 0.8059, 0.347, 0.6619], ["N", 0.4298, 0.5182, 0.754], ["Al", 0.5549, 0.6929, 0.77], ["N", 0.8382, 0.1851, 0.9601], ["Si", 0.5528, 0.3724, 0.6634], ["N", 0.3112, 0.7001, 0.7755], ["Si", 0.1492, 0.892, 0.8325], ["Si", 0.9942, 0.9742, 0.8082], ["Si", 0.5041, 0.2876, 0.8154], ["N", 0.9477, 0.3455, 0.7967], ["Si", 0.0938, 0.3867, 0.8166], ["N", 0.1597, 0.3214, 0.6462], ["N", 0.3134, 0.413, 0.6959], ["Si", 0.7744, 0.5598, 0.8289], ["Si", 0.1977, 0.8711, 0.7147], ["Si", 0.127, 0.9874, 0.6686], ["N", 0.5199, 0.0045, 0.6481], ["Si", 0.2118, 0.634, 0.7433], ["N", 0.9473, 0.9797, 0.7432], ["N", 0.8151, 0.1998, 0.6463], ["N", 0.8515, 0.1749, 0.7459], ["Si", 0.0299, 0.1721, 0.869], ["N", 0.6875, 0.9596, 0.9228], ["Si", 0.5486, 0.4113, 0.8728], ["Si", 0.8237, 0.8449, 0.66], ["Si", 0.6839, 0.6559, 0.9533], ["N", 0.9495, 0.9492, 0.9503], ["N", 0.533, 0.5109, 0.9619], ["Si", 0.0833, 0.6241, 0.8411], ["N", 0.1273, 0.0841, 0.789], ["N", 0.842, 0.9752, 0.7979], ["Si", 0.8482, 0.2212, 0.8563], ["O", 0.7104, 0.6579, 0.8207], ["Si", 0.837, 0.4954, 0.9494], ["Si", 0.5225, 0.369, 0.9437], ["Si", 0.6826, 0.6192, 0.7054], ["N", 0.0245, 0.2991, 0.8482], ["Si", 0.6847, 0.096, 0.9427], ["Si", 0.0033, 0.8297, 0.9442], ["Si", 0.8425, 0.4253, 0.7972], ["O", 0.7463, 0.6611, 0.7389], ["N", 0.6765, 0.3596, 0.6436], ["N", 0.6722, 0.3723, 0.9582], ["Al", 0.3151, 0.1616, 0.8735], ["N", 0.1508, 0.7804, 0.8592], ["N", 0.5415, 0.9986, 0.9627], ["Si", 0.9842, 0.6897, 0.6607], ["O", 0.2257, 0.0439, 0.8472], ["Si", 0.3156, 0.5919, 0.8026], ["Si", 0.8228, 0.4564, 0.8797], ["Si", 0.3198, 0.457, 0.6592], ["Si", 0.4115, 0.04, 0.6692], ["N", 0.4896, 0.6598, 0.8086], ["Si", 0.3216, 0.6457, 0.9227], ["O", 0.0229, 0.7882, 0.9114], ["N", 0.3636, 0.6887, 0.9568], ["N", 0.438, 0.327, 0.8458], ["O", 0.9352, 0.518, 0.664], ["N", 0.9917, 0.0031, 0.6495], ["Si", 0.791, 0.984, 0.8314], ["N", 0.3205, 0.6486, 0.7163], ["Si", 0.1225, 0.0629, 0.7535], ["N", 0.1555, 0.1306, 0.6877], ["N", 0.5382, 0.008, 0.8718], ["N", 0.0697, 0.8316, 0.687], ["N", 0.6846, 0.8554, 0.7511], ["Si", 0.8205, 0.1731, 0.7084], ["O", 0.433, 0.9935, 0.7683], ["N", 0.8539, 0.6639, 0.9602], ["Al", 0.3456, 0.7386, 0.6818], ["N", 0.4591, 0.437, 0.6461], ["O", 0.0895, 0.466, 0.7461], ["Si", 0.3611, 0.8665, 0.7899], ["N", 0.4123, 0.2691, 0.7846], ["O", 0.2728, 0.032, 0.6494], ["O", 0.8745, 0.1317, 0.8831], ["N", 0.9321, 0.5675, 0.8211], ["O", 0.9678, 0.2059, 0.6925], ["O", 0.4784, 0.7224, 0.9034], ["O", 0.5372, 0.5884, 0.8663], ["O", 0.9617, 0.0417, 0.8447], ["O", 0.1433, 0.7293, 0.7344], ["Si", 0.6834, 0.028, 0.6584], ["N", 0.2819, 0.9977, 0.9044], ["Si", 0.9839, 0.3332, 0.9513], ["Si", 0.1722, 0.8234, 0.8952], ["N", 0.2237, 0.2451, 0.7446], ["N", 0.6763, 0.8497, 0.8528], ["Si", 0.2568, 0.2566, 0.7098], ["N", 0.9848, 0.8356, 0.8227], ["N", 0.379, 0.2009, 0.9535], ["N", 0.74, 0.1055, 0.8315], ["O", 0.6526, 0.183, 0.9196], ["N", 0.4766, 0.2094, 0.6831], ["O", 0.1141, 0.7384, 0.6387], ["Si", 0.3985, 0.5512, 0.7195], ["Al", 0.6116, 0.9018, 0.8852], ["N", 0.1653, 0.2169, 0.8925], ["N", 0.1948, 0.6789, 0.9095], ["N", 0.7685, 0.2919, 0.6981], ["N", 0.1687, 0.9043, 0.9603], ["Si", 0.8063, 0.8308, 0.7311], ["O", 0.5457, 0.6377, 0.7027], ["N", 0.9765, 0.4789, 0.9619], ["Si", 0.8266, 0.0128, 0.7621], ["Si", 0.1722, 0.332, 0.9188], ["Si", 0.5612, 0.6185, 0.9014], ["N", 0.8514, 0.713, 0.6461], ["N", 0.6856, 0.4034, 0.8101], ["O", 0.2297, 0.8605, 0.8064]]}, "structure_after_r2scan": {"lattice_angstrom": [[9.567, 5.524, 0.0], [-9.567, 5.524, 0.0], [0.0, 0.0, 46.383]], "sites_fractional": [["Ga", 0.0065, 0.5118, 0.6003], ["Ga", 0.1609, 0.8247, 0.6035], ["Ga", 0.9937, 0.9986, 0.6054], ["Ga", 0.1611, 0.3307, 0.6054], ["Ga", 0.3353, 0.6592, 0.6104], ["Ga", 0.3285, 0.1602, 0.602], ["Ga", 0.494, 0.4908, 0.6069], ["Ga", 0.6652, 0.8378, 0.6063], ["Ga", 0.5, 0.9988, 0.6064], ["Ga", 0.665, 0.3325, 0.6042], ["Ga", 0.8299, 0.67, 0.6059], ["Ga", 0.8299, 0.1752, 0.6059], ["N", 0.1786, 0.6672, 0.5897], ["N", 0.3306, 0.9942, 0.5917], ["N", 0.1631, 0.1631, 0.5917], ["N", 0.3308, 0.4954, 0.592], ["N", 0.4957, 0.8294, 0.5927], ["N", 0.4958, 0.3276, 0.5905], ["N", 0.6599, 0.6646, 0.5926], ["N", 0.8337, 0.0073, 0.5912], ["N", 0.6617, 0.1657, 0.59], ["N", 0.8354, 0.5055, 0.591], ["N", 0.9988, 0.8363, 0.5906], ["N", 0.9983, 0.338, 0.5912], ["Ga", 0.1702, 0.6672, 0.5483], ["Ga", 0.334, 0.9988, 0.5489], ["Ga", 0.1655, 0.166, 0.5489], ["Ga", 0.3335, 0.5007, 0.5501], ["Ga", 0.4987, 0.8318, 0.5503], ["Ga", 0.4999, 0.3336, 0.5486], ["Ga", 0.6652, 0.6665, 0.55], ["Ga", 0.8331, 0.001, 0.5494], ["Ga", 0.6659, 0.166, 0.5488], ["Ga", 0.8331, 0.5012, 0.5487], ["Ga", 0.9996, 0.834, 0.5489], ["Ga", 0.9994, 0.3329, 0.5488], ["N", 0.0, 0.5, 0.5351], ["N", 0.1667, 0.8333, 0.5351], ["N", 0.0, 0.0, 0.5351], ["N", 0.1667, 0.3333, 0.5351], ["N", 0.3333, 0.6667, 0.5351], ["N", 0.3333, 0.1667, 0.5351], ["N", 0.5, 0.5, 0.5351], ["N", 0.6667, 0.8333, 0.5351], ["N", 0.5, 0.0, 0.5351], ["N", 0.6667, 0.3333, 0.5351], ["N", 0.8333, 0.6667, 0.5351], ["N", 0.8333, 0.1667, 0.5351], ["Ga", 0.0, 0.5, 0.4929], ["Ga", 0.1667, 0.8333, 0.4929], ["Ga", 0.0, 0.0, 0.4929], ["Ga", 0.1667, 0.3333, 0.4929], ["Ga", 0.3333, 0.6667, 0.4929], ["Ga", 0.3333, 0.1667, 0.4929], ["Ga", 0.5, 0.5, 0.4929], ["Ga", 0.6667, 0.8333, 0.4929], ["Ga", 0.5, 0.0, 0.4929], ["Ga", 0.6667, 0.3333, 0.4929], ["Ga", 0.8333, 0.6667, 0.4929], ["Ga", 0.8333, 0.1667, 0.4929], ["N", 0.1667, 0.6667, 0.4791], ["N", 0.3333, 1.0, 0.4791], ["N", 0.1667, 0.1667, 0.4791], ["N", 0.3333, 0.5, 0.4791], ["N", 0.5, 0.8333, 0.4791], ["N", 0.5, 0.3333, 0.4791], ["N", 0.6667, 0.6667, 0.4791], ["N", 0.8333, 1.0, 0.4791], ["N", 0.6667, 0.1667, 0.4791], ["N", 0.8333, 0.5, 0.4791], ["N", 0.0, 0.8333, 0.4791], ["N", 1.0, 0.3333, 0.4791], ["Ga", 0.1667, 0.6667, 0.4369], ["Ga", 0.3333, 1.0, 0.4369], ["Ga", 0.1667, 0.1667, 0.4369], ["Ga", 0.3333, 0.5, 0.4369], ["Ga", 0.5, 0.8333, 0.4369], ["Ga", 0.5, 0.3333, 0.4369], ["Ga", 0.6667, 0.6667, 0.4369], ["Ga", 0.8333, 1.0, 0.4369], ["Ga", 0.6667, 0.1667, 0.4369], ["Ga", 0.8333, 0.5, 0.4369], ["Ga", 0.0, 0.8333, 0.4369], ["Ga", 1.0, 0.3333, 0.4369], ["N", 0.0, 0.5, 0.4231], ["N", 0.1667, 0.8333, 0.4231], ["N", 0.0, 0.0, 0.4231], ["N", 0.1667, 0.3333, 0.4231], ["N", 0.3333, 0.6667, 0.4231], ["N", 0.3333, 0.1667, 0.4231], ["N", 0.5, 0.5, 0.4231], ["N", 0.6667, 0.8333, 0.4231], ["N", 0.5, 0.0, 0.4231], ["N", 0.6667, 0.3333, 0.4231], ["N", 0.8333, 0.6667, 0.4231], ["N", 0.8333, 0.1667, 0.4231], ["Ga", 0.0, 0.5, 0.3809], ["Ga", 0.1667, 0.8333, 0.3809], ["Ga", 0.0, 0.0, 0.3809], ["Ga", 0.1667, 0.3333, 0.3809], ["Ga", 0.3333, 0.6667, 0.3809], ["Ga", 0.3333, 0.1667, 0.3809], ["Ga", 0.5, 0.5, 0.3809], ["Ga", 0.6667, 0.8333, 0.3809], ["Ga", 0.5, 0.0, 0.3809], ["Ga", 0.6667, 0.3333, 0.3809], ["Ga", 0.8333, 0.6667, 0.3809], ["Ga", 0.8333, 0.1667, 0.3809], ["N", 0.1667, 0.6667, 0.3671], ["N", 0.3333, 1.0, 0.3671], ["N", 0.1667, 0.1667, 0.3671], ["N", 0.3333, 0.5, 0.3671], ["N", 0.5, 0.8333, 0.3671], ["N", 0.5, 0.3333, 0.3671], ["N", 0.6667, 0.6667, 0.3671], ["N", 0.8333, 1.0, 0.3671], ["N", 0.6667, 0.1667, 0.3671], ["N", 0.8333, 0.5, 0.3671], ["N", 0.0, 0.8333, 0.3671], ["N", 1.0, 0.3333, 0.3671], ["H", 0.3333, 1.0, 0.3451], ["H", 0.1667, 0.1667, 0.3451], ["H", 0.3333, 0.5, 0.3451], ["H", 0.5, 0.8333, 0.3451], ["H", 0.6667, 0.6667, 0.3451], ["H", 0.6667, 0.1667, 0.3451], ["H", 0.8333, 0.5, 0.3451], ["H", 0.0, 0.8333, 0.3451], ["H", 1.0, 0.3333, 0.3451], ["Ga", 0.0023, 0.5015, 0.0017], ["Ga", 0.1707, 0.8438, 0.0004], ["Ga", 0.9954, 0.9972, 0.9948], ["Ga", 0.1653, 0.3275, 0.9961], ["Ga", 0.3307, 0.6641, 0.9973], ["Ga", 0.3394, 0.1696, 0.9956], ["Ga", 0.5005, 0.4999, 0.0004], ["Ga", 0.6709, 0.8314, 0.0054], ["Ga", 0.5022, 0.0034, 0.0018], ["Ga", 0.6651, 0.3369, 0.9988], ["Ga", 0.8399, 0.6664, 0.0032], ["Ga", 0.8296, 0.1676, 0.0013], ["N", 0.1693, 0.6721, 0.0128], ["N", 0.3385, 0.007, 0.0143], ["N", 0.1665, 0.162, 0.0098], ["N", 0.3294, 0.4965, 0.0119], ["N", 0.4989, 0.8312, 0.0141], ["N", 0.4981, 0.3327, 0.0138], ["N", 0.6694, 0.6621, 0.016], ["N", 0.8382, 0.0046, 0.0138], ["N", 0.6668, 0.172, 0.0145], ["N", 0.8341, 0.498, 0.0151], ["N", 1.0, 0.8382, 0.0142], ["N", 0.0036, 0.3324, 0.0135], ["Ga", 0.1678, 0.6681, 0.0555], ["Ga", 0.3342, 0.0022, 0.0559], ["Ga", 0.1669, 0.1657, 0.0538], ["Ga", 0.332, 0.4991, 0.0549], ["Ga", 0.4983, 0.8326, 0.0561], ["Ga", 0.4993, 0.3323, 0.0555], ["Ga", 0.6666, 0.6647, 0.0573], ["Ga", 0.8362, 0.0018, 0.0561], ["Ga", 0.6666, 0.168, 0.0562], ["Ga", 0.8327, 0.4989, 0.0566], ["Ga", 0.0003, 0.8351, 0.056], ["Ga", 0.0014, 0.3331, 0.0557], ["N", 0.0, 0.5, 0.0698], ["N", 0.1667, 0.8333, 0.0698], ["N", 0.0, 0.0, 0.0698], ["N", 0.1667, 0.3333, 0.0698], ["N", 0.3333, 0.6667, 0.0698], ["N", 0.3333, 0.1667, 0.0698], ["N", 0.5, 0.5, 0.0698], ["N", 0.6667, 0.8333, 0.0698], ["N", 0.5, 0.0, 0.0698], ["N", 0.6667, 0.3333, 0.0698], ["N", 0.8333, 0.6667, 0.0698], ["N", 0.8333, 0.1667, 0.0698], ["Ga", 0.0, 0.5, 0.112], ["Ga", 0.1667, 0.8333, 0.112], ["Ga", 0.0, 0.0, 0.112], ["Ga", 0.1667, 0.3333, 0.112], ["Ga", 0.3333, 0.6667, 0.112], ["Ga", 0.3333, 0.1667, 0.112], ["Ga", 0.5, 0.5, 0.112], ["Ga", 0.6667, 0.8333, 0.112], ["Ga", 0.5, 0.0, 0.112], ["Ga", 0.6667, 0.3333, 0.112], ["Ga", 0.8333, 0.6667, 0.112], ["Ga", 0.8333, 0.1667, 0.112], ["N", 0.1667, 0.6667, 0.1258], ["N", 0.3333, 1.0, 0.1258], ["N", 0.1667, 0.1667, 0.1258], ["N", 0.3333, 0.5, 0.1258], ["N", 0.5, 0.8333, 0.1258], ["N", 0.5, 0.3333, 0.1258], ["N", 0.6667, 0.6667, 0.1258], ["N", 0.8333, 1.0, 0.1258], ["N", 0.6667, 0.1667, 0.1258], ["N", 0.8333, 0.5, 0.1258], ["N", 0.0, 0.8333, 0.1258], ["N", 1.0, 0.3333, 0.1258], ["Ga", 0.1667, 0.6667, 0.168], ["Ga", 0.3333, 1.0, 0.168], ["Ga", 0.1667, 0.1667, 0.168], ["Ga", 0.3333, 0.5, 0.168], ["Ga", 0.5, 0.8333, 0.168], ["Ga", 0.5, 0.3333, 0.168], ["Ga", 0.6667, 0.6667, 0.168], ["Ga", 0.8333, 1.0, 0.168], ["Ga", 0.6667, 0.1667, 0.168], ["Ga", 0.8333, 0.5, 0.168], ["Ga", 0.0, 0.8333, 0.168], ["Ga", 1.0, 0.3333, 0.168], ["N", 0.0, 0.5, 0.1818], ["N", 0.1667, 0.8333, 0.1818], ["N", 0.0, 0.0, 0.1818], ["N", 0.1667, 0.3333, 0.1818], ["N", 0.3333, 0.6667, 0.1818], ["N", 0.3333, 0.1667, 0.1818], ["N", 0.5, 0.5, 0.1818], ["N", 0.6667, 0.8333, 0.1818], ["N", 0.5, 0.0, 0.1818], ["N", 0.6667, 0.3333, 0.1818], ["N", 0.8333, 0.6667, 0.1818], ["N", 0.8333, 0.1667, 0.1818], ["Ga", 0.0, 0.5, 0.224], ["Ga", 0.1667, 0.8333, 0.224], ["Ga", 0.0, 0.0, 0.224], ["Ga", 0.1667, 0.3333, 0.224], ["Ga", 0.3333, 0.6667, 0.224], ["Ga", 0.3333, 0.1667, 0.224], ["Ga", 0.5, 0.5, 0.224], ["Ga", 0.6667, 0.8333, 0.224], ["Ga", 0.5, 0.0, 0.224], ["Ga", 0.6667, 0.3333, 0.224], ["Ga", 0.8333, 0.6667, 0.224], ["Ga", 0.8333, 0.1667, 0.224], ["N", 0.1667, 0.6667, 0.2378], ["N", 0.3333, 1.0, 0.2378], ["N", 0.1667, 0.1667, 0.2378], ["N", 0.3333, 0.5, 0.2378], ["N", 0.5, 0.8333, 0.2378], ["N", 0.5, 0.3333, 0.2378], ["N", 0.6667, 0.6667, 0.2378], ["N", 0.8333, 1.0, 0.2378], ["N", 0.6667, 0.1667, 0.2378], ["N", 0.8333, 0.5, 0.2378], ["N", 0.0, 0.8333, 0.2378], ["N", 1.0, 0.3333, 0.2378], ["H", 0.3333, 1.0, 0.2598], ["H", 0.1667, 0.1667, 0.2598], ["H", 0.3333, 0.5, 0.2598], ["H", 0.5, 0.8333, 0.2598], ["H", 0.6667, 0.6667, 0.2598], ["H", 0.6667, 0.1667, 0.2598], ["H", 0.8333, 0.5, 0.2598], ["H", 0.0, 0.8333, 0.2598], ["H", 1.0, 0.3333, 0.2598], ["N", 0.5363, 0.4528, 0.9057], ["O", 0.6962, 0.0238, 0.6939], ["O", 0.4634, 0.8977, 0.8144], ["N", 0.7885, 0.7836, 0.6955], ["O", 0.8396, 0.4275, 0.7608], ["N", 0.6998, 0.8866, 0.6464], ["Si", 0.592, 0.6997, 0.8337], ["Al", 0.3926, 0.1252, 0.7577], ["Si", 0.9329, 0.3481, 0.7595], ["O", 0.0143, 0.358, 0.9137], ["N", 0.7473, 0.5507, 0.8624], ["O", 0.5125, 0.1572, 0.8206], ["N", 0.218, 0.01, 0.7349], ["Si", 0.5694, 0.1611, 0.8852], ["N", 0.732, 0.2908, 0.869], ["Si", 0.0269, 0.513, 0.9048], ["N", 0.3316, 0.6189, 0.6518], ["Si", 0.7796, 0.8971, 0.9368], ["N", 0.8706, 0.4992, 0.9126], ["Al", 0.5228, 0.8372, 0.9513], ["O", 0.5491, 0.2262, 0.7391], ["N", 0.6676, 0.8014, 0.9653], ["Si", 0.3178, 0.3544, 0.7726], ["N", 0.3313, 0.8969, 0.6923], ["N", 0.1129, 0.3042, 0.9551], ["Si", 0.0462, 0.178, 0.6667], ["N", 0.2282, 0.4048, 0.7971], ["O", 0.4515, 0.2034, 0.8874], ["Si", 0.3402, 0.0138, 0.9439], ["N", 0.7157, 0.7349, 0.9178], ["Si", 0.6085, 0.2897, 0.7088], ["O", 0.2865, 0.4747, 0.9138], ["N", 0.6315, 0.4516, 0.6962], ["O", 0.9862, 0.5075, 0.8694], ["Si", 0.5522, 0.0432, 0.8316], ["N", 0.1889, 0.5599, 0.8296], ["Si", 0.7988, 0.3448, 0.6625], ["N", 0.4182, 0.5135, 0.7535], ["Al", 0.5658, 0.6809, 0.7688], ["N", 0.8167, 0.18, 0.9598], ["Si", 0.5445, 0.3666, 0.6639], ["N", 0.2818, 0.6909, 0.7763], ["Si", 0.1366, 0.884, 0.836], ["Si", 0.9742, 0.9565, 0.8094], ["Si", 0.5218, 0.3095, 0.812], ["N", 0.9459, 0.3528, 0.7962], ["Si", 0.0863, 0.385, 0.817], ["N", 0.1522, 0.3185, 0.6459], ["N", 0.297, 0.408, 0.6968], ["Si", 0.82, 0.6254, 0.8274], ["Si", 0.1898, 0.8691, 0.7143], ["Si", 0.1213, 0.9882, 0.6687], ["N", 0.5134, 0.9997, 0.6478], ["Si", 0.1983, 0.6306, 0.7432], ["N", 0.9354, 0.9763, 0.7427], ["N", 0.8074, 0.1974, 0.6462], ["N", 0.8438, 0.174, 0.7461], ["Si", 0.0094, 0.1661, 0.868], ["N", 0.6718, 0.9596, 0.9233], ["Si", 0.5662, 0.4535, 0.8675], ["Si", 0.8162, 0.8398, 0.6605], ["Si", 0.685, 0.6586, 0.9523], ["N", 0.9454, 0.9496, 0.9505], ["N", 0.534, 0.5088, 0.9597], ["Si", 0.0886, 0.6241, 0.8414], ["N", 0.1125, 0.044, 0.79], ["N", 0.8305, 0.9677, 0.7972], ["Si", 0.8271, 0.2214, 0.8552], ["O", 0.7025, 0.6688, 0.8171], ["Si", 0.8383, 0.4998, 0.9483], ["Si", 0.5243, 0.3622, 0.942], ["Si", 0.6656, 0.6114, 0.7063], ["N", 0.0055, 0.2935, 0.8478], ["Si", 0.6643, 0.0986, 0.9412], ["Si", 0.0165, 0.8424, 0.9444], ["Si", 0.8461, 0.4406, 0.7967], ["O", 0.7172, 0.6573, 0.7409], ["N", 0.6712, 0.3594, 0.6437], ["N", 0.6756, 0.3738, 0.9576], ["Al", 0.3155, 0.1949, 0.866], ["N", 0.1498, 0.7753, 0.8613], ["N", 0.5059, 0.9991, 0.9602], ["Si", 0.9761, 0.6868, 0.6609], ["O", 0.2061, 0.0386, 0.8498], ["Si", 0.3066, 0.5882, 0.8017], ["Si", 0.8152, 0.4621, 0.8776], ["Si", 0.3111, 0.4524, 0.6599], ["Si", 0.4054, 0.0357, 0.6692], ["N", 0.4816, 0.6612, 0.8062], ["Si", 0.313, 0.6293, 0.9231], ["O", 0.041, 0.8027, 0.9121], ["N", 0.3572, 0.6831, 0.9568], ["N", 0.4524, 0.3447, 0.8432], ["O", 0.9271, 0.5155, 0.6649], ["N", 0.985, 0.0011, 0.6494], ["Si", 0.7789, 0.9879, 0.8298], ["N", 0.3111, 0.6487, 0.7165], ["Si", 0.1085, 0.0496, 0.7544], ["N", 0.1484, 0.1307, 0.6875], ["N", 0.5337, 0.0128, 0.8684], ["N", 0.0633, 0.8301, 0.6859], ["N", 0.6721, 0.8559, 0.7502], ["Si", 0.8139, 0.1717, 0.7088], ["O", 0.4039, 0.9803, 0.7676], ["N", 0.8556, 0.6675, 0.9594], ["Al", 0.3381, 0.736, 0.682], ["N", 0.4498, 0.4304, 0.6465], ["O", 0.0807, 0.4608, 0.7441], ["Si", 0.3388, 0.8583, 0.7903], ["N", 0.4085, 0.2731, 0.7836], ["O", 0.2662, 0.0306, 0.649], ["O", 0.8489, 0.1202, 0.881], ["N", 0.9489, 0.5811, 0.8194], ["O", 0.9607, 0.2048, 0.6923], ["O", 0.4694, 0.7126, 0.9038], ["O", 0.5401, 0.5977, 0.8652], ["O", 0.949, 0.0371, 0.8433], ["O", 0.1298, 0.7248, 0.733], ["Si", 0.6774, 0.0253, 0.6586], ["N", 0.3275, 0.9456, 0.9117], ["Si", 0.9689, 0.3239, 0.9509], ["Si", 0.1865, 0.8115, 0.8979], ["N", 0.2019, 0.2355, 0.7466], ["N", 0.666, 0.8541, 0.8516], ["Si", 0.2306, 0.2526, 0.7117], ["N", 0.9594, 0.8152, 0.8275], ["N", 0.3889, 0.1911, 0.9532], ["N", 0.7321, 0.1114, 0.8282], ["O", 0.6343, 0.1828, 0.9174], ["N", 0.4738, 0.2038, 0.6825], ["O", 0.0972, 0.7225, 0.637], ["Si", 0.3851, 0.5488, 0.7197], ["Al", 0.6093, 0.9148, 0.8838], ["N", 0.1494, 0.2128, 0.8903], ["N", 0.184, 0.6518, 0.9086], ["N", 0.7606, 0.2887, 0.6983], ["N", 0.1753, 0.908, 0.9624], ["Si", 0.7922, 0.8302, 0.7308], ["O", 0.5301, 0.6296, 0.7015], ["N", 0.9721, 0.4751, 0.9611], ["Si", 0.815, 0.0101, 0.7618], ["Si", 0.1571, 0.3184, 0.9186], ["Si", 0.5617, 0.6234, 0.9016], ["N", 0.8447, 0.7108, 0.6459], ["N", 0.698, 0.4327, 0.8087], ["O", 0.2117, 0.8538, 0.8089]]}, "definitions": "The barrier for holes is the channel's valence edge less the insulator's, and that for electrons is the insulator's conduction edge less the channel's. By our own rule, the glass's valence edge passes over one filled level for every 20 anions, which in oxides usually puts it 0.2 to 0.7 eV under the highest, and with nitrogen can put it further. Its conduction edge passes over up to as many empty levels that are spread over fewer than ten atoms.", "run_times": ["r²SCAN and HSE06 on the channel's crystal (4 atoms): 11 s on 16 vCPUs (Intel Xeon).", "melt, quench and vibrations of the glass with PET-MAD, 6 runs (127 atoms): 2,326 to 2,972 s each on 4 vCPUs (AMD EPYC).", "r²SCAN relaxation of the glass in the DFT code, 6 runs (127 atoms): 97 to 188 s each on 16 vCPUs (AMD EPYC, Intel Xeon).", "levels of the glass in the DFT code, once with HSE06 and twice with dielectric-dependent PBE0, 6 runs (127 atoms): 137 to 743 s each on 16 vCPUs (AMD EPYC, Intel Xeon).", "melt and quench of the insulator on the channel with PET-MAD, 10 runs (314 atoms): 1,447 to 2,770 s each on 16 vCPUs (AMD EPYC).", "r²SCAN relaxation of the stack in the DFT code, 10 runs (404 atoms): 305 to 1,534 s each on 16 vCPUs (AMD EPYC, Intel Xeon)."]}